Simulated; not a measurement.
{"film": "amorphous Ga–Zn oxide (Ga:Zn = 2:1)", "defect": "an oxygen vacancy", "method": "Plane-wave PAW DFT in VASP 6.6.1, with the potentials In_d, Ga_d_GW, Zn, O and H, at 450 eV, in a periodic amorphous cell of about 72 metal atoms, made self-consistent at the one k-point (¼, ¼, ¼). Each run begins with a rough one in PBEsol, which in a charged cell gives a BRMIX warning, as it starts from neutral atoms. Every run is a single point at a structure that r²SCAN relaxed in our DFT code, in a cell that a learned potential had quenched. A defect's structure is a minimum from a search about one site. It needn't be the lowest there, nor its charge the stable one. The cell has one defect for about 100 O, and a uniform background cancels any charge. Its O are matched to the perfect film's by the least movement, which also names any vacant site, and a distance from the defect is from the nearest of that site and its H. r²SCAN and LAK are meta-GGAs, and HSE06 is a screened hybrid. A hyperfine coupling, as ESR or ENDOR sees it, is between the cell's one unpaired electron and a nucleus, with the atoms at rest, scalar relativity and no spin–orbit coupling. It has an isotropic (Fermi contact) part and a dipolar one, and its principal values include both. The core's polarisation is included for O, and left out for the metals. The nuclear g-factors are 5.586 for ¹H, −0.758 for ¹⁷O, 1.231 for ¹¹⁵In, 1.344 for ⁶⁹Ga and 0.350 for ⁶⁷Zn, from PySCF's table. An atom's spin is that within its own sphere, so the atoms' spins add up to less than one, and H's small sphere holds only about 37% of a neutral H atom's. The spread is the share of the atoms over which the spin lies, by the participation ratio of their spins' sizes. The pattern's standard deviation is that in field of all the ESR lines together, resolved splittings included, from the couplings of all the cell's In, Ga and H, taken as those isotopes, over all directions, at a g of 2 and in a much greater field. It isn't one line's width, and where one nucleus gives most of it, ESR may see separate lines. In, Ga and Zn count as bonded to O within 2.65, 2.35 and 2.5 Å, and to H within 2.45, 2.2 and 2.25, and H to O within 1.3.", "film's_making": "The film is modelled by 8 cubic, periodic and stoichiometric cells of 168 atoms, with no surface and no hydrogen of their own. A learned potential cooled each from a melt, at 10 K/ps from 1,900 to 700 K, at no pressure. r²SCAN relaxed the cells to zero pressure, though a cube keeps a shear stress of about 1 GPa, and aged them: it put a vacancy (neutral, and +2) or a proton at each O, or a hydride beside each metal atom, relaxed, undid that and relaxed again, and kept any form that was over 0.04 eV lower with no O–O or metal–metal bond. A wider search can still find lower ones. A sputtered or ALD film isn't made so, and its structure may differ.", "known_errors": "Such a form is almost never the stable one, and many sites have none. Of about 2,100, 99% lay over the mean of the two neighbouring charges in HSE06, and a neutral H atom by 1.7 to 3.2 eV. In eight small radicals in r²SCAN, each element's largest principal values were on average within 3% of those of PySCF with all electrons. In another, whose spin lies in a p orbital of O, r²SCAN's isotropic part there was 50% too large, and HSE06's 4%. At a Zn with spin in its d shell, the core's term that is left out can exceed the isotropic coupling. In six defects' cells in r²SCAN, four k-points moved the largest isotropic coupling by at most 3%, though in three the gap closed, so a larger cell, which wasn't tried, might not hold the electron so. LAK's and HSE06's values are at r²SCAN's structure, and would differ at their own. No second code has repeated a film.", "lab_check": "Against the largest principal values at ten nuclei, of interstitial Zn in ZnSe, H in CaF₂, muonium in MgO and the radicals ZnH, GaO and InO, HSE06's median miss was 5%, with eight within 30%, which passes our bars of 15% and three quarters. r²SCAN's was 5%, and LAK's 6%. But the only Ga and In among them, in GaO and InO, were 46 and 68% too small in HSE06, 30 and 44% in r²SCAN, and 10 and 12% in LAK. We found no measured coupling of a vacancy, or in a film.", "series": "Hyperfine couplings: oxygen vacancies in amorphous Ga–Zn oxide (Ga:Zn = 2:1)", "cell": {"name": "cell 6, site 108", "atoms_with_no_defect": "Ga48 Zn24 O96", "side_Å": 12.84, "film's_density_g/cm³": 5.08}, "charge": "+1", "metals_about_the_vacant_site_in_the_perfect_film": "Ga2Zn", "atoms_within_4_Å_of_the_defect_or_described_below,_by_their_numbers_in_this_cell,_xyz_in_Å": "the vacant site: 0.00 0.00 0.00; Zn 56: 0.16 -0.84 -1.71; Ga 9: 1.53 1.15 0.08; O 166: -1.68 -1.25 -1.22; Ga 13: -2.43 -0.28 0.17; O 105: 0.61 2.14 -1.30; O 146: -1.73 -0.72 1.87; O 118: -2.28 1.60 -0.08; Ga 43: -0.95 2.89 -0.54; O 124: 1.71 -1.98 -1.67; O 138: 3.15 0.32 -0.34; O 151: 1.61 2.35 1.44; Ga 34: -0.35 -1.77 2.69; O 155: 1.04 -2.59 1.81; O 90: -0.46 -0.63 -3.63; Ga 12: 3.32 -1.11 -1.54; Zn 58: -1.74 -3.33 -1.03; Ga 28: 1.54 2.75 -2.85; Ga 17: 1.33 -3.82 -2.02", "electrons": "one more than O²⁻, OH⁻, H⁻ and H₂ need", "spin's_spread": {"r²SCAN": 0.039, "LAK": 0.041, "HSE06": 0.035}, "atom_with_the_most_spin_in_its_sphere": {"r²SCAN": "Ga 9", "LAK": "Ga 9", "HSE06": "Ga 9"}, "nuclei,_which_are_any_H_and_the_atoms_with_the_most_spin_or_contact_density": [{"nucleus": "⁶⁹Ga of atom 9", "neighbours": "O at 1.81, 1.87 and 1.93 Å; nearest metal Zn at 3.01 Å", "from_the_defect_Å": 1.92, "in_the_perfect_film": "O at 1.82, 1.83, 1.90 and 1.93 Å; nearest metal Ga at 3.01 Å", "moved_from_there_Å": 0.14, "spin_in_s,_p_and_d": {"r²SCAN": "0.092 0.094 0.008", "LAK": "0.092 0.089 0.006", "HSE06": "0.095 0.096 0.010"}, "isotropic_coupling_MHz": {"r²SCAN": 1790, "LAK": 1807, "HSE06": 1828}, "principal_values_MHz": {"r²SCAN": [1726, 1729, 1915], "LAK": [1740, 1743, 1937], "HSE06": [1762, 1765, 1958]}}, {"nucleus": "¹⁷O of atom 105", "neighbours_(and_how_many_O_each_metal_has)": "Ga at 1.88 Å (4 O), Ga at 1.91 Å (4 O), Ga at 1.93 Å (3 O)", "from_the_defect_Å": 2.57, "in_the_perfect_film": "Ga at 1.87 Å (4 O), Ga at 1.87 Å (4 O), Ga at 1.93 Å (4 O)", "moved_from_there_Å": 0.24, "spin_in_s,_p_and_d": {"r²SCAN": "0.013 0.065 0.000", "LAK": "0.013 0.069 0.000", "HSE06": "0.013 0.062 0.000"}, "isotropic_coupling_MHz": {"r²SCAN": -117, "LAK": -117, "HSE06": -120}, "principal_values_MHz": {"r²SCAN": [-103, -104, -143], "LAK": [-104, -105, -143], "HSE06": [-107, -108, -147]}}, {"nucleus": "⁶⁷Zn of atom 56", "neighbours": "O at 1.92, 1.95 and 2.03 Å; nearest metal Zn at 2.98 Å", "from_the_defect_Å": 1.91, "in_the_perfect_film": "O at 1.93, 1.95, 2.01 and 2.05 Å; nearest metal Ga at 2.93 Å", "moved_from_there_Å": 0.12, "spin_in_s,_p_and_d": {"r²SCAN": "0.028 0.031 0.010", "LAK": "0.027 0.030 0.010", "HSE06": "0.029 0.031 0.009"}, "isotropic_coupling_MHz": {"r²SCAN": 129, "LAK": 117, "HSE06": 127}, "principal_values_MHz": {"r²SCAN": [121, 124, 141], "LAK": [108, 112, 130], "HSE06": [119, 122, 139]}}, {"nucleus": "¹⁷O of atom 138", "neighbours_(and_how_many_O_each_metal_has)": "Ga at 1.87 Å (3 O), Ga at 1.87 Å (4 O), Ga at 1.93 Å (4 O)", "from_the_defect_Å": 3.18, "in_the_perfect_film": "Ga at 1.88 Å (4 O), Ga at 1.90 Å (4 O), Ga at 1.94 Å (4 O)", "moved_from_there_Å": 0.11, "spin_in_s,_p_and_d": {"r²SCAN": "0.008 0.048 0.000", "LAK": "0.008 0.052 0.000", "HSE06": "0.008 0.046 0.000"}, "isotropic_coupling_MHz": {"r²SCAN": -69.3, "LAK": -70.7, "HSE06": -70.4}, "principal_values_MHz": {"r²SCAN": [-58.8, -59.5, -89.4], "LAK": [-60.8, -60.9, -90.4], "HSE06": [-60.1, -61.0, -90.1]}}, {"nucleus": "⁶⁹Ga of atom 28", "neighbours": "O at 1.80, 1.82, 1.87 and 1.91 Å; nearest metal Ga at 3.20 Å", "from_the_defect_Å": 4.25, "in_the_perfect_film": "O at 1.81, 1.82, 1.87 and 1.87 Å; nearest metal Ga at 3.17 Å", "moved_from_there_Å": 0.04, "spin_in_s,_p_and_d": {"r²SCAN": "0.003 0.004 0.001", "LAK": "0.003 0.004 0.001", "HSE06": "0.003 0.004 0.001"}, "isotropic_coupling_MHz": {"r²SCAN": 61.0, "LAK": 53.1, "HSE06": 55.3}, "principal_values_MHz": {"r²SCAN": [57.5, 57.8, 67.8], "LAK": [49.5, 49.8, 60.1], "HSE06": [51.9, 52.2, 62.0]}}, {"nucleus": "⁶⁹Ga of atom 17", "neighbours": "O at 1.86, 1.89, 1.91, 1.91 and 2.29 Å; nearest metal Ga at 2.83 Å", "from_the_defect_Å": 4.52, "in_the_perfect_film": "O at 1.86, 1.87, 1.89 and 1.91 Å; nearest metal Ga at 2.86 Å", "moved_from_there_Å": 0.06, "spin_in_s,_p_and_d": {"r²SCAN": "0.003 0.002 0.001", "LAK": "0.002 0.002 0.001", "HSE06": "0.002 0.002 0.001"}, "isotropic_coupling_MHz": {"r²SCAN": 50.8, "LAK": 45.8, "HSE06": 44.2}, "principal_values_MHz": {"r²SCAN": [48.9, 49.3, 54.3], "LAK": [43.8, 44.2, 49.5], "HSE06": [42.4, 42.7, 47.4]}}], "ESR_pattern's_standard_deviation_mT": {"whole": {"r²SCAN": 71.7, "LAK": 72.3, "HSE06": 73.2}, "without_the_nucleus_that_adds_most": {"r²SCAN": 3.6, "LAK": 3.2, "HSE06": 3.3}}, "run_times": ["r²SCAN single point with spin, and hyperfine couplings, in VASP (167 atoms): 1,107 s on 16 vCPUs (Intel Xeon).", "LAK single point with spin, and hyperfine couplings, in VASP (167 atoms): 2,230 s on 16 vCPUs (AMD EPYC).", "HSE06 single point with spin, and hyperfine couplings, in VASP (167 atoms): 3,256 s on 32 vCPUs (Intel Xeon)."]}